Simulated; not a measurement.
{"formula": "KPbRhCl6", "space_group": "P-31c", "property": "Bader charges", "method": {"name": "r²SCAN+rVV10, with Bader's analysis of the density", "program": "our DFT code", "known_error": "In our tests on over 100 crystals, our DFT code's and VASP's mean charges of an element differed by 0.01 e in the median, and by about 0.3 e at most, in perchlorates, where our DFT code's match a calculation with all the electrons."}, "notes": ["A Bader charge is not an oxidation state: in a salt it's usually smaller, and in an alloy it also counts how the atoms share the space.", "Our own script averages the atoms' charges, and gives any maximum of the density on a bond between two like atoms of a non-metal or metalloid to those atoms.", "The values leave out spin–orbit coupling.", "The remaining notes are on the crystal's structure and ground state.", "In our tests on compounds of Rh, Ir, Pd, Pt or Au with oxygen or a halogen, the gap in r²SCAN+rVV10 was typically 30 to 50% narrower than HSE06's, which may itself be too wide."], "values": {"mean_charges_e": {"K": 0.87, "Pb": 1.34, "Rh": 1.05, "Cl": -0.54}, "mean_basin_volumes_Å3": {"K": 21.3, "Pb": 25.5, "Rh": 13.2, "Cl": 31.8}}, "structure": {"cell": {"a": 6.994, "c": 12.025}, "sites": [["K", "2b", 0, 0, 0], ["Pb", "2c", "1/3", "2/3", 0.25], ["Rh", "2d", "2/3", "1/3", 0.25], ["Cl", "12i", 0.0584, 0.3974, 0.6349]], "relaxed_in": "r²SCAN+rVV10", "starting_structure": "a calculated one from the Alexandria database"}, "ground_state": {"method": "r²SCAN+rVV10", "program": "our DFT code", "energy_above_hull_meV_per_atom": 66, "magnetic_order": "none"}, "run_times": {"this_property": ["Our DFT code, r²SCAN+rVV10 single point with Bader charges (18 atoms, 75 k-points): 48 s on 4 vCPUs (Intel Xeon)."]}}